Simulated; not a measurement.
{"formula": "Mn3ZnC", "space_group": "Pm-3m", "property": "surface energy and work function", "of": {"face": "(1 1 0)", "terminations": ["2 Mn, with MnZnC at 1.40 Å beneath it as cut", "MnZnC, with 2 Mn at 1.40 Å beneath it as cut"]}, "method": {"name": "r²SCAN on a slab", "program": "dft", "known_error": "In our r²SCAN tests on four faces of Fe and Ni, work functions were 0.25 to 1.0 eV too low, and Fe's mean surface energy matched measurement; other magnets' are untested."}, "notes": ["The slab was started in the crystal's magnetic order, and no other was tried at the face.", "The surface stress is rough: in our test on one face of a metal, it went from 0.8 to 1.9 N/m with the mesh and the thickness.", "The moments are sizes, for each element's outermost atoms, however deep those lie. Each is within a sphere whose radius is about 0.4 of its atom's shortest bond, so a change in that bond at the face changes the value by that alone.", "The cut breaks 26.9 Mn–Mn (2.81 Å), 26.9 Mn–Zn (2.81 Å) and 9.0 Mn–C (1.99 Å) bonds per nm², for the two new faces together.", "The slab's two sides differ, so its energy and stress are their means, and any pair of numbers is in the order of the terminations.", "The slab is bare and stoichiometric. A learned potential (PET-OMat) chose its cut and starting positions, from which r²SCAN relaxed it, with its middle held. A reconstruction may have been missed, and no other thickness was tried.", "The remaining notes are on the crystal's structure and ground state.", "A non-collinear magnetic order, of which none was calculated, may be lower.", "r²SCAN can give a metal moments that are too large, or that the real one lacks, and can choose the wrong order.", "r²SCAN's large moments on Mn made several metals' volumes over 5% too large in our tests."], "caution": "The crystal's structure or ground state is in some doubt; see the notes after the results.", "values": {"mean_surface_energy_J_per_m2": 2.08, "work_function_eV": [3.92, 4.27], "mean_tensile_surface_stress_averaged_over_directions_N_per_m": 1.4, "outer_atoms_move_out_from_slab_middle_A": [{"Mn": 0.01}, {"Mn": 0.03, "C": -0.02, "Zn": -0.27}], "moment_within_spheres_of_topmost_atoms_μB": [{"Mn": 3.56}, {"Mn": 3.24}], "their_moment_within_spheres_in_the_crystal_μB": [{"Mn": 3.05}, {"Mn": 3.05}]}, "structure": {"cell": {"a": 3.97}, "sites": [["Mn", "3c", 0, 0.5, 0.5], ["Zn", "1a", 0, 0, 0], ["C", "1b", 0.5, 0.5, 0.5]], "relaxed_in": "r²SCAN", "starting_structure": "a calculated one from the Materials Project", "slab": {"atoms": 20, "thickness_A": 11.2, "surface_cell": {"a": 3.97, "b": 5.61, "gamma": 90.0}}}, "ground_state": {"method": "r²SCAN", "program": "dft", "energy_above_hull_meV_per_atom": 0, "magnetic_order": "ferromagnetic", "kind_of_order_is_decided_in_this_method": false}, "notes_on_the_results": {"notes": ["Another cut of this face gives 2.03 J/m².", "The remaining notes are on the crystal's structure and ground state.", "The magnetic order is undecided, since the lowest states are too close to rank with confidence."]}, "run_times": {"this_property": ["The learned potential PET-OMat, first guess at the structure, which DFT may not use (5 atoms): 7 s on 4 vCPUs (Intel Xeon).", "The learned potential PET-OMat, screening and relaxations of candidate slabs, 3 runs (at most 96 atoms): from 24 s (1 face) to 1.8 min (7 faces) on 16 vCPUs, summing to 2.9 min.", "r²SCAN relaxation in a fixed cell (15 atoms, 100 k-points, spin-polarised, cell with vacuum, 5 steps): 91 s on 4 vCPUs (Intel Xeon 6975P-C).", "r²SCAN relaxation in a fixed cell, 4 runs (spin-polarised, cell with vacuum): from 44 s (25 atoms, 49 k-points, 5 steps) to 2.5 min (50 atoms, 28 k-points, 5 steps) on 16 vCPUs (Intel Xeon), summing to 5.5 min.", "r²SCAN single point, 4 runs (spin-polarised): from 18 s (5 atoms, 3,332 k-points) to 2.8 min (15 atoms, 196 k-points, cell with vacuum) on 4 vCPUs, summing to 4.8 min.", "r²SCAN single point, 5 runs (spin-polarised): from 25 s (25 atoms, 100 k-points, cell with vacuum) to 5.7 min (50 atoms, 60 k-points, cell with vacuum) on 16 vCPUs, summing to 10 min.", "Together these used 5.4 vCPU-hours.", "These runs were for 5 cuts of its faces together."]}}